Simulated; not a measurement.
{"formula": "In3UI7", "space_group": "P1", "property": "electric field gradients and quadrupole couplings", "method": {"name": "r²SCAN+U (U = 1 eV on uranium)", "program": "dft", "known_error": "In our tests on 74 crystals, none a known magnet or with a U, 83 quadrupole couplings lay typically 10% from the measured ones, but small ones can be far off, and in four salts with nearly degenerate d orbitals Fe's Mössbauer splittings were mostly 1.6 to 3 times too large."}, "notes": ["The gradients are for atoms at rest. Vzz is the tensor's principal value of largest size. A coupling is the size of eQVzz/h, for the isotope's tabulated quadrupole moment Q (Stone, IAEA, INDC(NDS)-0833, 2021). A site's number counts its element's sites in the structure's order.", "Spin–orbit coupling is left out, which can move the gradients at and beside In, U and I. In our tests it moved some heavy elements' by next to nothing, and Bi's in Bi₂Se₃ by over half.", "The gradients are those of the magnetic state, whose order, uneven filling of the orbitals or slight distortion can give a site a gradient or an asymmetry that the structure's symmetry forbids. Where it makes a site's atoms differ, the largest is given. An NQR line leaves out the hyperfine field of that order, which would split it.", "The remaining notes are on the crystal's structure and ground state.", "The ground state's moments on uranium are the spins alone, without the orbital moments that spin–orbit coupling brings. The real moments on uranium, and their order, may be quite different, or they may vanish.", "In our tests on UO₂, CeO₂ and CeF₃, the gap in r²SCAN+U was about 1 to 3 eV too narrow (against the measured gaps in Chen and Kaltsoyannis, J. Phys. Chem. C 126, 11426, 2022; Lukens et al., Chemical Science, 2023; and Itoh et al., Journal of Luminescence, 2009).", "r²SCAN+U can choose the wrong magnetic order, or give one to a crystal that really has none."], "caution": "Some of these results are doubtful; see the notes after them.", "values": {"sites": {"In1": {"Vzz_1e21_V_per_m2": -2.42, "asymmetry": 0.66, "isotope": "115In", "quadrupole_coupling_size_MHz": 45.3, "highest_NQR_line_MHz": 7.27}, "In2": {"Vzz_1e21_V_per_m2": 4.53, "asymmetry": 0.5, "isotope": "115In", "quadrupole_coupling_size_MHz": 84.6, "highest_NQR_line_MHz": 13.8}, "In3": {"Vzz_1e21_V_per_m2": 3.51, "asymmetry": 0.71, "isotope": "115In", "quadrupole_coupling_size_MHz": 65.4, "highest_NQR_line_MHz": 10.4}, "U": {"Vzz_1e21_V_per_m2": null}, "I1": {"Vzz_1e21_V_per_m2": 19.3, "asymmetry": 0.44, "Vzz_axis": "towards a neighbouring U", "isotope": "127I", "quadrupole_coupling_size_MHz": 321, "highest_NQR_line_MHz": 93.0}, "I2": {"Vzz_1e21_V_per_m2": 14.0, "asymmetry": 0.68, "Vzz_axis": "at 17° to its shortest bond (to U)", "isotope": "127I", "quadrupole_coupling_size_MHz": 232, "highest_NQR_line_MHz": 64.9}, "I3": {"Vzz_1e21_V_per_m2": 17.0, "asymmetry": 0.9, "Vzz_axis": "towards a neighbouring U", "isotope": "127I", "quadrupole_coupling_size_MHz": 283, "highest_NQR_line_MHz": 75.9}, "I4": {"Vzz_1e21_V_per_m2": 12.7, "asymmetry": 0.53, "Vzz_axis": "towards a neighbouring U", "isotope": "127I", "quadrupole_coupling_size_MHz": 211, "highest_NQR_line_MHz": 60.4}, "I5": {"Vzz_1e21_V_per_m2": -12.8, "asymmetry": 0.54, "Vzz_axis": "at 86° to its shortest bond (to U)", "isotope": "127I", "quadrupole_coupling_size_MHz": 212, "highest_NQR_line_MHz": 60.6}, "I6": {"Vzz_1e21_V_per_m2": -18.5, "asymmetry": 0.51, "Vzz_axis": "at 86° to its shortest bond (to U)", "isotope": "127I", "quadrupole_coupling_size_MHz": 308, "highest_NQR_line_MHz": 88.4}, "I7": {"Vzz_1e21_V_per_m2": 10.1, "asymmetry": 0.66, "Vzz_axis": "towards a neighbouring U", "isotope": "127I", "quadrupole_coupling_size_MHz": 167, "highest_NQR_line_MHz": 46.9}}}, "structure": {"cell": {"a": 7.534, "b": 8.797, "c": 8.971, "alpha": 110.21, "beta": 104.14, "gamma": 107.31}, "sites": [["In", "1a", 0, 0, 0], ["In", "1a", 0.1649, 0.8119, 0.541], ["In", "1a", 0.5387, 0.3518, 0.1717], ["U", "1a", 0.8383, 0.3987, 0.7094], ["I", "1a", 0.1191, 0.2137, 0.7467], ["I", "1a", 0.2462, 0.7285, 0.8848], ["I", "1a", 0.4467, 0.1141, 0.4069], ["I", "1a", 0.6395, 0.1287, 0.8491], ["I", "1a", 0.6897, 0.6559, 0.6036], ["I", "1a", 0.8106, 0.6377, 0.0577], ["I", "1a", 0.9602, 0.3598, 0.3833]], "relaxed_in": "r²SCAN+U (U = 1 eV on uranium)", "starting_structure": "a calculated one from the Alexandria database"}, "ground_state": {"method": "r²SCAN+U", "program": "dft", "energy_above_hull_meV_per_atom": 92, "magnetic_order": "ferromagnetic", "kind_of_order_is_decided_in_this_method": false}, "notes_on_the_results": {"notes": ["In 10²¹ V/m², Vzz comes out as +5.38 (asymmetry 0.57) at U. That isn't given as a value, since the f shell may be partly filled, and this calculation can't be relied on for which of its orbitals are filled.", "By Löwdin's projections, I1's p orbital along the axis of Vzz holds 1.62 electrons, and the two across it 1.79 each on average; I3's p orbital along the axis of Vzz holds 1.64 electrons, and the two across it 1.78 each on average; I6's p orbital along the axis of Vzz holds 1.86 electrons, and the two across it 1.69 each on average. These counts move charge from anions to cations, so they compare only between sites with like neighbours, and to about 0.03 electron. In our tests an imbalance of under 0.2 electron followed the gradient poorly.", "Where the asymmetry is near 1, Vzz's sign and axis say little.", "The remaining notes are on the crystal's structure and ground state.", "The crystal's relaxation moved far from the starting structure.", "The crystal's relaxation began in space group Cm with 11 atoms in the primitive cell, and didn't keep that symmetry.", "The magnetic order is undecided, since the lowest states are too close to rank with confidence.", "The electrons with a U may settle in several states, and this is the lowest that a search found in this cell. An order of f orbitals can distort a crystal far more here than it really does."]}, "run_times": {"this_property": ["r²SCAN+U single point with electric field gradients (11 atoms, 96 k-points, spin-polarised): 81 s on 16 vCPUs (AMD EPYC).", "r²SCAN+U single point (11 atoms, 96 k-points, spin-polarised): 95 s on 16 vCPUs (AMD EPYC).", "Together these used 47 vCPU-minutes."]}}